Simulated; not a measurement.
{"series": "H₂O through sheets with a ten-atom hole (two fused rings) whose 8 rim atoms each carry one H", "what_changes": "the sheet", "about": "These values are gathered from the members' own records, and the series may have further members that aren't given here. A pair of members is compared in the methods that have both. The methods disagree on it if two put it in opposite orders, each by more than any stated margin, and it's otherwise too close to tell if one is within that margin. Signs are counted likewise. A percentage is null where the mean size is within the margin. Agreement between methods doesn't show that they're right.", "quantities": [{"quantity": "the highest saddle on the lowest way through that was found, over the free gas and the empty sheet (negative where it's no barrier to a molecule that comes from the gas), in eV", "methods_and_checks": ["Plane-wave PAW DFT in VASP 6.6.1, on a neutral, free-standing sheet. r²SCAN+rVV10 (in TaS₂ and NbS₂, rev-vdW-DF2) relaxed the minima and paths, which the learned potential PET-MAD-S 1.6 proposed, and the other functionals are single points at its structures. Energies are static, with no zero-point terms. This kind missed four of its five marks against measurements, in r²SCAN+rVV10, one of them only for want of two rates. The barriers out of bilayer silica's cage for Ar, Kr and Xe are 1% under, 11% over and 22% over those that we infer from release temperatures on Ru (Zhong et al., Adv. Funct. Mater. 29, 1806583), so their rise from Ar to Xe is 57% too steep. Ten wells on graphene are 19% deeper in all than values scaled from graphite's, and neon's twice as deep. Three wells' heights are within 4%. Of twelve measured limits on rates through perfect sheets, ten are met, and for two we have no rate. We found no measured barrier for a known vacancy, boundary or hole, so those are unchecked. The search can miss a lower path or minimum. Eight random cases were searched again, harder and from another seed: seven gave the same within 2 meV, and one a top 16% higher. In cells 1.8 times as large, three cases on graphene and h-BN had tops and wells within 7%. The other functionals are at the main one's lattice constant, so part of their spread is strain. In graphene and h-BN, RPBE gains about 0.8 eV for each Å by which the sheet's bonds lengthen in all, which can be most of a low barrier, and rev-vdW-DF2 a third of that. On the chalcogenides that turns the relaxations' noise into up to 0.01 eV, or all of helium's well. "], "members": [{"member": "graphene", "note": "In r²SCAN+rVV10 the top lies under the free gas, so it's a barrier only to a molecule that has settled in a well. At the top the sheet's bonds are 0.17 Å longer in all than when it is empty. By a fit across our cases, that alone lowers RPBE+D3(0)'s value by about 0.1 eV, as the sheet isn't at its own lattice constant, so the spread here isn't that of the fully relaxed methods.", "r²SCAN+rVV10": -0.089, "HSE06+D3(BJ)": 0.008, "rev-vdW-DF2": -0.052, "RPBE+D3(0)": -0.138}, {"member": "monolayer h-BN", "note": "In r²SCAN+rVV10 the top lies under the free gas, so it's a barrier only to a molecule that has settled in a well. The search met a minimum in which the gas has broken, 0.96 eV under the free gas in r²SCAN+rVV10, which includes any change in the sheet's own form. In it, H₂ has no bond to the sheet. The barrier to that wasn't calculated. At the bonded minimum the guest has pulled one of the sheet's atoms from its place. At the top the sheet's bonds are 0.20 Å longer in all than when it is empty. By a fit across our cases, that alone lowers RPBE+D3(0)'s value by about 0.2 eV, as the sheet isn't at its own lattice constant, so the spread here isn't that of the fully relaxed methods.", "r²SCAN+rVV10": -0.279, "HSE06+D3(BJ)": -0.169, "rev-vdW-DF2": -0.239, "RPBE+D3(0)": -0.306}], "agreement": {"margin": 0.05, "all methods": {"on_each_member's_sign": {"agree": 1, "disagree": 0, "too_close_to_tell": 1}, "on_each_pair's_order": {"agree": 1, "disagree": 0}}, "HSE06+D3(BJ) against r²SCAN+rVV10": {"on_each_member's_sign": {"agree": 1, "disagree": 0, "too_close_to_tell": 1}, "on_each_pair's_order": {"agree": 1, "disagree": 0}, "mean_difference": 0.104, "mean_absolute_difference_as_percent_of_the_mean_size": 56.3, "mean_absolute_difference_in_changes_between_members_as_percent_of_their_mean_size": 6.8}, "rev-vdW-DF2 against r²SCAN+rVV10": {"on_each_member's_sign": {"agree": 2, "disagree": 0}, "on_each_pair's_order": {"agree": 1, "disagree": 0}, "mean_difference": 0.0385, "mean_absolute_difference_as_percent_of_the_mean_size": 20.9, "mean_absolute_difference_in_changes_between_members_as_percent_of_their_mean_size": 1.6}, "RPBE+D3(0) against r²SCAN+rVV10": {"on_each_member's_sign": {"agree": 2, "disagree": 0}, "on_each_pair's_order": {"agree": 1, "disagree": 0}, "mean_difference": -0.038, "mean_absolute_difference_as_percent_of_the_mean_size": 20.7, "mean_absolute_difference_in_changes_between_members_as_percent_of_their_mean_size": 11.6}}}, {"quantity": "the lowest unbonded minimum that was found at the opening before any hump of the way through, from above, over the free gas and the empty sheet (negative where it binds), in eV", "methods_and_checks": ["Plane-wave PAW DFT in VASP 6.6.1, on a neutral, free-standing sheet. r²SCAN+rVV10 (in TaS₂ and NbS₂, rev-vdW-DF2) relaxed the minima and paths, which the learned potential PET-MAD-S 1.6 proposed, and the other functionals are single points at its structures. Energies are static, with no zero-point terms. This kind missed four of its five marks against measurements, in r²SCAN+rVV10, one of them only for want of two rates. The barriers out of bilayer silica's cage for Ar, Kr and Xe are 1% under, 11% over and 22% over those that we infer from release temperatures on Ru (Zhong et al., Adv. Funct. Mater. 29, 1806583), so their rise from Ar to Xe is 57% too steep. Ten wells on graphene are 19% deeper in all than values scaled from graphite's, and neon's twice as deep. Three wells' heights are within 4%. Of twelve measured limits on rates through perfect sheets, ten are met, and for two we have no rate. We found no measured barrier for a known vacancy, boundary or hole, so those are unchecked. The search can miss a lower path or minimum. Eight random cases were searched again, harder and from another seed: seven gave the same within 2 meV, and one a top 16% higher. In cells 1.8 times as large, three cases on graphene and h-BN had tops and wells within 7%. The other functionals are at the main one's lattice constant, so part of their spread is strain. In graphene and h-BN, RPBE gains about 0.8 eV for each Å by which the sheet's bonds lengthen in all, which can be most of a low barrier, and rev-vdW-DF2 a third of that. On the chalcogenides that turns the relaxations' noise into up to 0.01 eV, or all of helium's well. "], "members": [{"member": "graphene", "r²SCAN+rVV10": -0.37, "HSE06+D3(BJ)": -0.32, "rev-vdW-DF2": -0.31, "RPBE+D3(0)": -0.33}, {"member": "monolayer h-BN", "r²SCAN+rVV10": -0.37, "HSE06+D3(BJ)": -0.3, "rev-vdW-DF2": -0.34, "RPBE+D3(0)": -0.37}], "agreement": {"margin": 0.02, "all methods": {"on_each_member's_sign": {"agree": 2, "disagree": 0}, "on_each_pair's_order": {"agree": 0, "disagree": 0, "too_close_to_tell": 1}}, "HSE06+D3(BJ) against r²SCAN+rVV10": {"on_each_member's_sign": {"agree": 2, "disagree": 0}, "on_each_pair's_order": {"agree": 0, "disagree": 0, "too_close_to_tell": 1}, "mean_difference": 0.06, "mean_absolute_difference_as_percent_of_the_mean_size": 16.2, "mean_absolute_difference_in_changes_between_members_as_percent_of_their_mean_size": null}, "rev-vdW-DF2 against r²SCAN+rVV10": {"on_each_member's_sign": {"agree": 2, "disagree": 0}, "on_each_pair's_order": {"agree": 0, "disagree": 0, "too_close_to_tell": 1}, "mean_difference": 0.045, "mean_absolute_difference_as_percent_of_the_mean_size": 12.2, "mean_absolute_difference_in_changes_between_members_as_percent_of_their_mean_size": null}, "RPBE+D3(0) against r²SCAN+rVV10": {"on_each_member's_sign": {"agree": 2, "disagree": 0}, "on_each_pair's_order": {"agree": 0, "disagree": 0, "too_close_to_tell": 1}, "mean_difference": 0.02, "mean_absolute_difference_as_percent_of_the_mean_size": 5.4, "mean_absolute_difference_in_changes_between_members_as_percent_of_their_mean_size": null}}}]}